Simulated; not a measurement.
{"formula": "CaV2O4", "space_group": "R3m", "property": "electric field gradients and quadrupole couplings", "method": {"name": "r²SCAN+U (U = 1 eV on V)", "program": "dft", "known_error": "In our tests on 74 crystals, none a known magnet or with a U, 83 quadrupole couplings lay typically 10% from the measured ones, but small ones can be far off, and in four salts with nearly degenerate d orbitals Fe's Mössbauer splittings were mostly 1.6 to 3 times too large."}, "notes": ["The gradients are for atoms at rest. Vzz is the tensor's principal value of largest size. A coupling is the size of eQVzz/h, for the isotope's tabulated quadrupole moment Q (Stone, IAEA, INDC(NDS)-0833, 2021). A site's number counts its element's sites in the structure's order.", "The remaining notes are on the crystal's structure and ground state.", "In our tests on oxides, the gap in r²SCAN with a U missed measured ones by 0.5 eV on average, and was about as often too wide as too narrow.", "r²SCAN+U can choose the wrong magnetic order, or give one to a crystal that really has none."], "caution": "Some of these results are doubtful; see the notes after them.", "structure": {"cell": {"a": 6.105, "c": 15.719}, "sites": [["Ca", "3a", 0, 0, 0], ["Ca", "3a", 0, 0, 0.3758], ["V", "3a", 0, 0, 0.6201], ["V", "9b", 0.1695, 0.8305, 0.8327], ["O", "3a", 0, 0, 0.2357], ["O", "3a", 0, 0, 0.7458], ["O", "9b", 0.1481, 0.8519, 0.1016], ["O", "9b", 0.1701, 0.8299, 0.5715]], "relaxed_in": "r²SCAN+U (U = 1 eV on V)", "starting_structure": "a calculated one from the Materials Project"}, "values": {"sites": {"Ca1": {"Vzz_1e21_V_per_m2": -4.04, "asymmetry": 0.09, "isotope": "43Ca", "quadrupole_coupling_size_MHz": 3.98, "highest_NQR_line_MHz": 0.853}, "Ca2": {"Vzz_1e21_V_per_m2": -2.43, "asymmetry": 0.25, "isotope": "43Ca", "quadrupole_coupling_size_MHz": 2.4, "highest_NQR_line_MHz": 0.511}, "V1": {"Vzz_1e21_V_per_m2": -0.38, "asymmetry": 0.83, "Vzz_axis": "at 85° to its shortest bond (to O)", "isotope": "51V", "quadrupole_coupling_size_MHz": 0.473, "highest_NQR_line_MHz": 0.094}, "V2": {"Vzz_1e21_V_per_m2": -6.53, "asymmetry": 0.31, "Vzz_axis": "towards a neighbouring O", "isotope": "51V", "quadrupole_coupling_size_MHz": 8.21, "highest_NQR_line_MHz": 1.74}, "O1": {"Vzz_1e21_V_per_m2": -2.52, "asymmetry": 0.06, "isotope": "17O", "quadrupole_coupling_size_MHz": 1.56, "highest_NQR_line_MHz": 0.467}, "O2": {"Vzz_1e21_V_per_m2": 3.48, "asymmetry": 0.05, "isotope": "17O", "quadrupole_coupling_size_MHz": 2.15, "highest_NQR_line_MHz": 0.646}, "O3": {"Vzz_1e21_V_per_m2": 2.29, "asymmetry": 0.76, "isotope": "17O", "quadrupole_coupling_size_MHz": 1.42, "highest_NQR_line_MHz": 0.391}, "O4": {"Vzz_1e21_V_per_m2": 3.55, "asymmetry": 0.7, "isotope": "17O", "quadrupole_coupling_size_MHz": 2.2, "highest_NQR_line_MHz": 0.611}}}, "ground_state": {"method": "r²SCAN+U", "program": "dft", "energy_above_hull_meV_per_atom": 136, "magnetic_order": "antiferromagnetic"}, "notes_on_the_results": {"notes": ["By Löwdin's projections, V1's d orbitals hold 3.25 electrons, and dxy + dx²−y² − (dxz + dyz)/2 − dz² is 0.00, with z along the axis of Vzz; V2's d orbitals hold 3.29 electrons, and dxy + dx²−y² − (dxz + dyz)/2 − dz² is −0.62, with z along the axis of Vzz. These counts move charge from anions to cations, so they compare only between sites with like neighbours, and to about 0.03 electron. A positive imbalance makes Vzz more positive, but uneven p orbitals, which aren't counted, often outweigh it.", "The gradients are those of the magnetic state, whose order, uneven filling of the orbitals or slight distortion can give a site a gradient or an asymmetry that the structure's symmetry forbids. Where it makes a site's atoms differ, the largest is given. Vzz runs from +2.19 to +2.29 at O3 and from +3.34 to +3.55 at O4. An NQR line leaves out the hyperfine field of that order, which would split it.", "Where the asymmetry is near 1, Vzz's sign and axis say little.", "The remaining notes are on the crystal's structure and ground state.", "The crystal lies 136 meV per atom above another structure of this formula, one from the Materials Project in space group P2_1/c.", "In its magnetic order, a distortion strains the crystal by up to 0.5% and shifts atoms by up to 0.03 Å, which is averaged out in the structure that is given.", "The electrons with a U may settle in several states, and this is the lowest that a search found in this cell."]}, "run_times": {"this_property": ["r²SCAN+U single point with electric field gradients (28 atoms, 120 k-points, spin-polarised): 2.0 min on 16 vCPUs (AMD EPYC).", "r²SCAN+U single point (28 atoms, 120 k-points, spin-polarised): 2.2 min on 16 vCPUs (AMD EPYC).", "Together these used 67 vCPU-minutes."]}}